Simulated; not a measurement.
{"formula": "Y2CuSi3", "space_group": "P6/mmm", "property": "electric field gradients and quadrupole couplings", "method": {"name": "r²SCAN", "program": "dft", "known_error": "In our tests on 74 crystals, 83 quadrupole couplings of various elements lay typically 10% from the measured ones, and within 25% four times in five, though small ones can be far off."}, "notes": ["The gradients are for atoms at rest. Vzz is the tensor's principal value of largest size. A coupling is the size of eQVzz/h, for the isotope's tabulated quadrupole moment Q (Stone, IAEA, INDC(NDS)-0833, 2021). A site's number counts its element's sites in the structure's order."], "caution": "Some of these results are doubtful; see the notes after them.", "values": {"sites": {"Y1": {"Vzz_1e21_V_per_m2": 1.12, "asymmetry": 0.0}, "Y2": {"Vzz_1e21_V_per_m2": -3.26, "asymmetry": 0.49}, "Cu": {"Vzz_1e21_V_per_m2": -1.53, "asymmetry": 0.0, "Vzz_axis": "along c", "isotope": "63Cu", "quadrupole_coupling_size_MHz": 8.14, "highest_NQR_line_MHz": 4.07}, "Si": {"Vzz_1e21_V_per_m2": 1.81, "asymmetry": 0.19}}}, "structure": {"cell": {"a": 7.947, "c": 4.102}, "sites": [["Y", "1a", 0, 0, 0], ["Y", "3f", 0.5, 0, 0], ["Cu", "2d", "1/3", "2/3", 0.5], ["Si", "6m", 0.1695, 0.339, 0.5]], "relaxed_in": "r²SCAN", "starting_structure": "a calculated one, made by putting other elements into a structure from the Materials Project or the Crystallography Open Database and relaxing it with the learned potential PET-OMat"}, "ground_state": {"method": "r²SCAN", "program": "dft", "energy_above_hull_meV_per_atom": 12, "magnetic_order": "none"}, "notes_on_the_results": {"notes": ["By Löwdin's projections, Cu's d orbitals hold 9.67 electrons, and dxy + dx²−y² − (dxz + dyz)/2 − dz² is −0.08, with z along the axis of Vzz. These counts move charge from anions to cations, so they compare only between sites with like neighbours, and to about 0.03 electron. A positive imbalance makes Vzz more positive, but uneven p orbitals, which aren't counted, often outweigh it.", "At Y1, Y2 and Si, a coarser mesh of k-points may change the gradient by up to a quarter, or by 0.04 × 10²¹ V/m² where it is small.", "The remaining notes are on the crystal's structure and ground state.", "The crystal lies 12 meV per atom above another structure of this formula, one from OQMD in space group Fmmm."]}, "run_times": {"this_property": ["r²SCAN single point with electric field gradients (12 atoms, 1,024 k-points): 8 s on 16 vCPUs (AMD EPYC).", "r²SCAN single point with electric field gradients (12 atoms, 588 k-points): 15 s on 4 vCPUs (AMD EPYC).", "r²SCAN single point (12 atoms, 588 k-points): 25 s on 4 vCPUs (AMD EPYC).", "Together these used 4.8 vCPU-minutes."]}}